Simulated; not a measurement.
{"material": "amorphous AlBO₃ on 4H-SiC", "family": "amorphous insulators on GaN and silicon carbide", "design": {"channel": "4H-SiC", "host": "Al", "guest": "B", "share": 0.5, "nitrogen": 0}, "what": "one periodic stack of amorphous AlBO₃ and 4H-SiC(0001), with two interfaces", "formula": "Al24B24C120H24O84Si120", "method": "Quenched from the melt with the learned potential PET-MAD, and partly relaxed in r²SCAN with the channel's inner planes held. The barriers use this stack's line-up, HSE06 edges for the channel, and dielectric-dependent PBE0 edges for the vibrating glass. The channel is two mirrored halves, whose backs are capped with hydrogen and face each other across a gap.", "check_against_measurements": {"summary": "Barriers for holes were compared with 18 photoemission values from three groups, mostly of simple oxides on GaN. A change of insulator within one group's values was 0.63 eV off, against 1.03 eV for predicting no change, but among the metal oxides alone it was hardly better than predicting no change. Barriers for electrons failed the same check (1.6 eV off, no better than no change), and oxynitrides, the interface's own dipole and the other properties are unchecked.", "properties": {"barrier for holes": {"bar": "missed, with an error in a change of 0.63 eV, where 0.5 was allowed and predicting no change gives 1.03", "least_change_taken_as_resolved": "0.65 eV"}}, "failed": {"barrier for electrons": "an error in a change of 1.63 eV, against a bar of 0.50 and 1.60 for predicting no change"}}, "known_limit": "Against 12 measured cases on GaN and SiC, ten of this method's conduction edges were within about 0.8 eV, as often high as low. MgO's was about 3 eV too low, and that of an oxide of Al and Ti 1.5 eV too high. So a change in the barrier for electrons between insulators was no better than predicting none.", "caveats": ["By our own rule, a cell is partly crystallised if its cations' strongest Bragg peak is over half a perfect crystal's. Glassy ones have 0.15 to 0.4 of it, and some lie between.", "The hybrid's gaps of these glasses can miss those of real films by about 2 eV either way. Silica's is 9.9 eV against a measured 8.9 (Afanas'ev and Stesmans, 2000), and MgO's barriers on GaN are 2.3 eV for holes and 0.1 for electrons, against a measured 1.2 and 2.8 (Supardan and colleagues, 2019)."], "against_photoemission": "This very pair wasn't compared. In the check's Al₂O₃ on 4H-SiC, the insulator's conduction edge over the channel's valence edge is 0.82 eV below one group's measured value, and the barrier for holes is 0.71 eV above one group's measured value. In the check's Al₂Hf₂O₇ on 4H-SiC, the insulator's conduction edge over the channel's valence edge is 0.24 eV below one group's measured value, and the barrier for holes is 1.01 eV above one group's measured value. This design may miss by another amount.", "quench_ps": 13.8, "partly_crystallised": false, "strongest_bragg_peak_of_the_cations": 0.213, "barriers_ev": {"electrons": 0.966, "holes": 4.382}, "r2scan_gap_at_one_k_point_ev": 2.859, "largest_force_left_ev_angstrom": 0.067, "structure_from_learned_potential": {"lattice_angstrom": [[9.228, 5.328, 0.0], [-9.228, 5.328, 0.0], [0.0, 0.0, 46.267]], "sites_fractional": [["Si", 0.0016, 0.5086, 0.5922], ["Si", 0.1689, 0.8437, 0.5906], ["Si", 0.9976, 0.0024, 0.5928], ["Si", 0.17, 0.349, 0.5943], ["Si", 0.3331, 0.67, 0.5909], ["Si", 0.3398, 0.1811, 0.5937], ["Si", 0.5014, 0.5028, 0.5916], ["Si", 0.6668, 0.8393, 0.5915], ["Si", 0.4992, 0.0044, 0.5927], ["Si", 0.6722, 0.345, 0.593], ["Si", 0.8418, 0.6759, 0.593], ["Si", 0.8349, 0.1726, 0.5924], ["C", 0.1688, 0.6736, 0.5782], ["C", 0.3376, 0.0117, 0.579], ["C", 0.1677, 0.1759, 0.5814], ["C", 0.336, 0.5051, 0.5781], ["C", 0.4994, 0.8379, 0.5786], ["C", 0.5044, 0.3396, 0.578], ["C", 0.6701, 0.6718, 0.58], ["C", 0.8333, 0.0053, 0.5786], ["C", 0.6671, 0.1724, 0.5799], ["C", 0.8364, 0.5083, 0.5781], ["C", 0.0005, 0.8396, 0.5773], ["C", 0.0019, 0.3401, 0.5792], ["Si", 0.1666, 0.6675, 0.5378], ["Si", 0.3344, 0.0028, 0.5382], ["Si", 0.1669, 0.1686, 0.5391], ["Si", 0.3333, 0.5001, 0.5377], ["Si", 0.4997, 0.8342, 0.5378], ["Si", 0.5008, 0.3339, 0.5378], ["Si", 0.6676, 0.6673, 0.5384], ["Si", 0.8334, 0.0008, 0.538], ["Si", 0.6664, 0.1677, 0.5385], ["Si", 0.8338, 0.5016, 0.5379], ["Si", 0.9995, 0.8338, 0.5375], ["Si", 0.0005, 0.3343, 0.5383], ["C", 0.1667, 0.5, 0.5244], ["C", 0.3333, 0.8333, 0.5244], ["C", 0.1667, 1.0, 0.5244], ["C", 0.3333, 0.3333, 0.5244], ["C", 0.5, 0.6667, 0.5244], ["C", 0.5, 0.1667, 0.5244], ["C", 0.6667, 0.5, 0.5244], ["C", 0.8333, 0.8333, 0.5244], ["C", 0.6667, 1.0, 0.5244], ["C", 0.8333, 0.3333, 0.5244], ["C", 0.0, 0.6667, 0.5244], ["C", 0.0, 0.1667, 0.5244], ["Si", 0.1667, 0.5, 0.4835], ["Si", 0.3333, 0.8333, 0.4835], ["Si", 0.1667, 1.0, 0.4835], ["Si", 0.3333, 0.3333, 0.4835], ["Si", 0.5, 0.6667, 0.4835], ["Si", 0.5, 0.1667, 0.4835], ["Si", 0.6667, 0.5, 0.4835], ["Si", 0.8333, 0.8333, 0.4835], ["Si", 0.6667, 1.0, 0.4835], ["Si", 0.8333, 0.3333, 0.4835], ["Si", 0.0, 0.6667, 0.4835], ["Si", 0.0, 0.1667, 0.4835], ["C", 0.1667, 0.6667, 0.4698], ["C", 0.3333, 0.0, 0.4698], ["C", 0.1667, 0.1667, 0.4698], ["C", 0.3333, 0.5, 0.4698], ["C", 0.5, 0.8333, 0.4698], ["C", 0.5, 0.3333, 0.4698], ["C", 0.6667, 0.6667, 0.4698], ["C", 0.8333, 0.0, 0.4698], ["C", 0.6667, 0.1667, 0.4698], ["C", 0.8333, 0.5, 0.4698], ["C", 0.0, 0.8333, 0.4698], ["C", 0.0, 0.3333, 0.4698], ["Si", 0.1667, 0.6667, 0.429], ["Si", 0.3333, 0.0, 0.429], ["Si", 0.1667, 0.1667, 0.429], ["Si", 0.3333, 0.5, 0.429], ["Si", 0.5, 0.8333, 0.429], ["Si", 0.5, 0.3333, 0.429], ["Si", 0.6667, 0.6667, 0.429], ["Si", 0.8333, 0.0, 0.429], ["Si", 0.6667, 0.1667, 0.429], ["Si", 0.8333, 0.5, 0.429], ["Si", 0.0, 0.8333, 0.429], ["Si", 0.0, 0.3333, 0.429], ["C", 1.0, 0.5, 0.4156], ["C", 0.1667, 0.8333, 0.4156], ["C", 0.0, 0.0, 0.4156], ["C", 0.1667, 0.3333, 0.4156], ["C", 0.3333, 0.6667, 0.4156], ["C", 0.3333, 0.1667, 0.4156], ["C", 0.5, 0.5, 0.4156], ["C", 0.6667, 0.8333, 0.4156], ["C", 0.5, 1.0, 0.4156], ["C", 0.6667, 0.3333, 0.4156], ["C", 0.8333, 0.6667, 0.4156], ["C", 0.8333, 0.1667, 0.4156], ["Si", 1.0, 0.5, 0.3746], ["Si", 0.1667, 0.8333, 0.3746], ["Si", 0.0, 0.0, 0.3746], ["Si", 0.1667, 0.3333, 0.3746], ["Si", 0.3333, 0.6667, 0.3746], ["Si", 0.3333, 0.1667, 0.3746], ["Si", 0.5, 0.5, 0.3746], ["Si", 0.6667, 0.8333, 0.3746], ["Si", 0.5, 1.0, 0.3746], ["Si", 0.6667, 0.3333, 0.3746], ["Si", 0.8333, 0.6667, 0.3746], ["Si", 0.8333, 0.1667, 0.3746], ["C", 0.1667, 0.6667, 0.361], ["C", 0.3333, 0.0, 0.361], ["C", 0.1667, 0.1667, 0.361], ["C", 0.3333, 0.5, 0.361], ["C", 0.5, 0.8333, 0.361], ["C", 0.5, 0.3333, 0.361], ["C", 0.6667, 0.6667, 0.361], ["C", 0.8333, 0.0, 0.361], ["C", 0.6667, 0.1667, 0.361], ["C", 0.8333, 0.5, 0.361], ["C", 0.0, 0.8333, 0.361], ["C", 0.0, 0.3333, 0.361], ["H", 0.1667, 0.6667, 0.3379], ["H", 0.3333, 0.0, 0.3379], ["H", 0.1667, 0.1667, 0.3379], ["H", 0.3333, 0.5, 0.3379], ["H", 0.5, 0.8333, 0.3379], ["H", 0.5, 0.3333, 0.3379], ["H", 0.6667, 0.6667, 0.3379], ["H", 0.8333, 0.0, 0.3379], ["H", 0.6667, 0.1667, 0.3379], ["H", 0.8333, 0.5, 0.3379], ["H", 0.0, 0.8333, 0.3379], ["H", 0.0, 0.3333, 0.3379], ["Si", 0.9984, 0.4973, 0.9994], ["Si", 0.1621, 0.8323, 0.0008], ["Si", 0.9947, 0.9946, 0.9995], ["Si", 0.1701, 0.3324, 0.9987], ["Si", 0.3316, 0.6684, 0.9991], ["Si", 0.335, 0.1682, 1.0], ["Si", 0.4992, 0.5002, 0.0004], ["Si", 0.6596, 0.8374, 0.9974], ["Si", 0.496, 0.0016, 0.0028], ["Si", 0.6668, 0.3342, 0.0007], ["Si", 0.8315, 0.6653, 0.9992], ["Si", 0.8367, 0.1659, 0.9988], ["C", 0.1636, 0.6655, 0.0129], ["C", 0.3285, 0.9997, 0.0147], ["C", 0.1648, 0.1643, 0.0128], ["C", 0.3317, 0.5007, 0.0129], ["C", 0.4965, 0.8336, 0.0144], ["C", 0.4992, 0.3335, 0.0144], ["C", 0.6662, 0.6704, 0.012], ["C", 0.83, 0.9977, 0.0129], ["C", 0.6686, 0.1669, 0.0132], ["C", 0.8344, 0.5012, 0.0137], ["C", 0.9961, 0.8303, 0.0138], ["C", 0.0024, 0.3332, 0.0129], ["Si", 0.1661, 0.6663, 0.0541], ["Si", 0.3321, 1.0, 0.055], ["Si", 0.1662, 0.1663, 0.0539], ["Si", 0.3327, 0.5, 0.054], ["Si", 0.4997, 0.833, 0.0545], ["Si", 0.4997, 0.3333, 0.0546], ["Si", 0.667, 0.668, 0.0536], ["Si", 0.8323, 0.9993, 0.0538], ["Si", 0.6677, 0.1668, 0.0542], ["Si", 0.8339, 0.5006, 0.0543], ["Si", 0.999, 0.8326, 0.0545], ["Si", 0.0007, 0.3333, 0.0539], ["C", 0.1667, 0.5, 0.0679], ["C", 0.3333, 0.8333, 0.0679], ["C", 0.1667, 1.0, 0.0679], ["C", 0.3333, 0.3333, 0.0679], ["C", 0.5, 0.6667, 0.0679], ["C", 0.5, 0.1667, 0.0679], ["C", 0.6667, 0.5, 0.0679], ["C", 0.8333, 0.8333, 0.0679], ["C", 0.6667, 1.0, 0.0679], ["C", 0.8333, 0.3333, 0.0679], ["C", 0.0, 0.6667, 0.0679], ["C", 0.0, 0.1667, 0.0679], ["Si", 0.1667, 0.5, 0.1088], ["Si", 0.3333, 0.8333, 0.1088], ["Si", 0.1667, 1.0, 0.1088], ["Si", 0.3333, 0.3333, 0.1088], ["Si", 0.5, 0.6667, 0.1088], ["Si", 0.5, 0.1667, 0.1088], ["Si", 0.6667, 0.5, 0.1088], ["Si", 0.8333, 0.8333, 0.1088], ["Si", 0.6667, 1.0, 0.1088], ["Si", 0.8333, 0.3333, 0.1088], ["Si", 0.0, 0.6667, 0.1088], ["Si", 0.0, 0.1667, 0.1088], ["C", 0.1667, 0.6667, 0.1225], ["C", 0.3333, 0.0, 0.1225], ["C", 0.1667, 0.1667, 0.1225], ["C", 0.3333, 0.5, 0.1225], ["C", 0.5, 0.8333, 0.1225], ["C", 0.5, 0.3333, 0.1225], ["C", 0.6667, 0.6667, 0.1225], ["C", 0.8333, 0.0, 0.1225], ["C", 0.6667, 0.1667, 0.1225], ["C", 0.8333, 0.5, 0.1225], ["C", 0.0, 0.8333, 0.1225], ["C", 0.0, 0.3333, 0.1225], ["Si", 0.1667, 0.6667, 0.1633], ["Si", 0.3333, 0.0, 0.1633], ["Si", 0.1667, 0.1667, 0.1633], ["Si", 0.3333, 0.5, 0.1633], ["Si", 0.5, 0.8333, 0.1633], ["Si", 0.5, 0.3333, 0.1633], ["Si", 0.6667, 0.6667, 0.1633], ["Si", 0.8333, 0.0, 0.1633], ["Si", 0.6667, 0.1667, 0.1633], ["Si", 0.8333, 0.5, 0.1633], ["Si", 0.0, 0.8333, 0.1633], ["Si", 0.0, 0.3333, 0.1633], ["C", 1.0, 0.5, 0.1768], ["C", 0.1667, 0.8333, 0.1768], ["C", 0.0, 0.0, 0.1768], ["C", 0.1667, 0.3333, 0.1768], ["C", 0.3333, 0.6667, 0.1768], ["C", 0.3333, 0.1667, 0.1768], ["C", 0.5, 0.5, 0.1768], ["C", 0.6667, 0.8333, 0.1768], ["C", 0.5, 1.0, 0.1768], ["C", 0.6667, 0.3333, 0.1768], ["C", 0.8333, 0.6667, 0.1768], ["C", 0.8333, 0.1667, 0.1768], ["Si", 1.0, 0.5, 0.2177], ["Si", 0.1667, 0.8333, 0.2177], ["Si", 0.0, 0.0, 0.2177], ["Si", 0.1667, 0.3333, 0.2177], ["Si", 0.3333, 0.6667, 0.2177], ["Si", 0.3333, 0.1667, 0.2177], ["Si", 0.5, 0.5, 0.2177], ["Si", 0.6667, 0.8333, 0.2177], ["Si", 0.5, 1.0, 0.2177], ["Si", 0.6667, 0.3333, 0.2177], ["Si", 0.8333, 0.6667, 0.2177], ["Si", 0.8333, 0.1667, 0.2177], ["C", 0.1667, 0.6667, 0.2313], ["C", 0.3333, 0.0, 0.2313], ["C", 0.1667, 0.1667, 0.2313], ["C", 0.3333, 0.5, 0.2313], ["C", 0.5, 0.8333, 0.2313], ["C", 0.5, 0.3333, 0.2313], ["C", 0.6667, 0.6667, 0.2313], ["C", 0.8333, 0.0, 0.2313], ["C", 0.6667, 0.1667, 0.2313], ["C", 0.8333, 0.5, 0.2313], ["C", 0.0, 0.8333, 0.2313], ["C", 0.0, 0.3333, 0.2313], ["H", 0.1667, 0.6667, 0.2544], ["H", 0.3333, 0.0, 0.2544], ["H", 0.1667, 0.1667, 0.2544], ["H", 0.3333, 0.5, 0.2544], ["H", 0.5, 0.8333, 0.2544], ["H", 0.5, 0.3333, 0.2544], ["H", 0.6667, 0.6667, 0.2544], ["H", 0.8333, 0.0, 0.2544], ["H", 0.6667, 0.1667, 0.2544], ["H", 0.8333, 0.5, 0.2544], ["H", 0.0, 0.8333, 0.2544], ["H", 0.0, 0.3333, 0.2544], ["O", 0.974, 0.4597, 0.7711], ["O", 0.4983, 0.3438, 0.7299], ["Al", 0.2085, 0.0503, 0.7086], ["O", 0.4525, 0.8837, 0.8328], ["Al", 0.4741, 0.8472, 0.9493], ["Al", 0.4534, 0.8588, 0.7565], ["B", 0.3756, 0.9683, 0.8945], ["O", 0.8609, 0.1695, 0.9641], ["O", 0.7474, 0.7343, 0.7704], ["O", 0.4915, 0.9906, 0.6281], ["Al", 0.0371, 0.8679, 0.6454], ["B", 0.5089, 0.239, 0.7156], ["O", 0.3172, 0.8757, 0.6654], ["Al", 0.0121, 0.2124, 0.943], ["B", 0.4445, 0.9067, 0.6521], ["O", 0.6439, 0.1245, 0.8263], ["Al", 0.001, 0.0381, 0.8271], ["B", 0.3497, 0.5746, 0.895], ["O", 0.0584, 0.9421, 0.8465], ["Al", 0.9999, 0.8444, 0.9429], ["O", 0.8486, 0.3646, 0.6735], ["B", 0.435, 0.3558, 0.6425], ["B", 0.734, 0.054, 0.7632], ["O", 0.6027, 0.0315, 0.755], ["B", 0.8021, 0.0918, 0.8646], ["B", 0.5812, 0.9944, 0.8402], ["O", 0.6431, 0.2725, 0.7035], ["O", 0.7142, 0.6154, 0.8806], ["O", 0.0533, 0.1299, 0.9152], ["Al", 0.3931, 0.3834, 0.9378], ["Al", 0.9632, 0.0183, 0.6957], ["O", 0.984, 0.9758, 0.9645], ["O", 0.8337, 0.1653, 0.7794], ["O", 0.0958, 0.9959, 0.677], ["O", 0.4476, 0.3676, 0.6716], ["O", 0.9185, 0.7641, 0.9098], ["O", 0.1168, 0.8693, 0.7251], ["B", 0.6351, 0.5298, 0.857], ["Al", 0.4792, 0.2835, 0.892], ["O", 0.8592, 0.4758, 0.9223], ["O", 0.9947, 0.5124, 0.6271], ["O", 0.1445, 0.6853, 0.8356], ["Al", 0.6742, 0.5776, 0.7945], ["O", 0.689, 0.3732, 0.6278], ["Al", 0.116, 0.8243, 0.856], ["O", 0.5086, 0.7689, 0.782], ["O", 0.3364, 0.6414, 0.8739], ["O", 0.6759, 0.758, 0.6716], ["O", 0.9585, 0.5774, 0.7294], ["O", 0.6152, 0.6306, 0.7165], ["O", 0.7768, 0.4997, 0.7847], ["O", 0.6322, 0.8509, 0.9627], ["O", 0.5284, 0.8613, 0.6663], ["O", 0.6589, 0.839, 0.6264], ["O", 0.6662, 0.596, 0.8306], ["B", 0.9489, 0.4459, 0.9369], ["B", 0.8761, 0.4627, 0.7899], ["Al", 0.3221, 0.7091, 0.8397], ["O", 0.5613, 0.4054, 0.921], ["B", 0.7532, 0.3868, 0.6902], ["O", 0.1078, 0.1407, 0.721], ["B", 0.7121, 0.7344, 0.6976], ["O", 0.1005, 0.4581, 0.7289], ["Al", 0.8602, 0.2153, 0.6621], ["O", 0.1669, 0.8618, 0.6245], ["O", 0.498, 0.4945, 0.9658], ["O", 0.1747, 0.9944, 0.923], ["O", 0.3458, 0.1648, 0.9644], ["O", 0.3626, 0.2209, 0.6288], ["O", 0.181, 0.3934, 0.6298], ["Al", 0.8479, 0.5111, 0.6451], ["O", 0.9978, 0.3584, 0.9216], ["O", 0.7855, 0.5316, 0.6848], ["B", 0.8571, 0.6801, 0.8868], ["O", 0.3652, 0.5135, 0.9164], ["O", 0.6642, 0.9801, 0.8627], ["O", 0.2371, 0.5546, 0.6718], ["O", 0.1594, 0.2075, 0.8175], ["O", 0.3868, 0.904, 0.9208], ["Al", 0.1593, 0.3217, 0.7329], ["O", 0.4399, 0.7219, 0.7311], ["B", 0.2437, 0.5317, 0.6431], ["O", 0.7665, 0.9437, 0.7542], ["B", 0.2109, 0.8203, 0.732], ["O", 0.8949, 0.1262, 0.8397], ["O", 0.3061, 0.2429, 0.9089], ["O", 0.4958, 0.5486, 0.7806], ["B", 0.1789, 0.2724, 0.794], ["O", 0.3453, 0.5905, 0.816], ["O", 0.0027, 0.4908, 0.9639], ["Al", 0.9435, 0.6942, 0.7057], ["O", 0.3367, 0.6871, 0.9642], ["O", 0.859, 0.8135, 0.7054], ["O", 0.8754, 0.1068, 0.6866], ["O", 0.0601, 0.738, 0.6741], ["O", 0.1909, 0.3305, 0.7699], ["O", 0.463, 0.1138, 0.8919], ["B", 0.4426, 0.6319, 0.7953], ["O", 0.8502, 0.1762, 0.8885], ["Al", 0.4739, 0.4488, 0.7047], ["B", 0.6188, 0.821, 0.654], ["B", 0.0068, 0.4986, 0.7428], ["O", 0.6768, 0.3463, 0.9665], ["O", 0.2842, 0.8438, 0.7562], ["O", 0.2287, 0.7415, 0.7084], ["B", 0.2029, 0.7794, 0.6799], ["O", 0.9809, 0.9774, 0.6273], ["O", 0.3894, 0.1064, 0.7107], ["O", 0.4891, 0.484, 0.6269], ["O", 0.8878, 0.4087, 0.8181], ["Al", 0.3182, 0.9987, 0.9473], ["O", 0.9172, 0.9539, 0.795], ["O", 0.4707, 0.9947, 0.9675], ["B", 0.9492, 0.3199, 0.8925], ["O", 0.2708, 0.8832, 0.8758], ["O", 0.0014, 0.4177, 0.8715], ["O", 0.1792, 0.3201, 0.9626], ["Al", 0.5743, 0.6943, 0.7512], ["O", 0.3235, 0.6551, 0.6263], ["O", 0.5334, 0.389, 0.8609], ["O", 0.3166, 0.4476, 0.7151], ["O", 0.947, 0.6583, 0.8665], ["O", 0.8397, 0.6642, 0.9628], ["O", 0.869, 0.6822, 0.6295], ["Al", 0.7213, 0.4861, 0.9422], ["B", 0.8204, 0.8842, 0.7747], ["Al", 0.8187, 0.211, 0.8146], ["O", 0.1574, 0.8462, 0.9646], ["Al", 0.2799, 0.5949, 0.7088], ["O", 0.8358, 0.1698, 0.6273], ["B", 0.1734, 0.1189, 0.9151], ["Al", 0.9842, 0.5319, 0.8482]]}, "structure_after_r2scan": {"lattice_angstrom": [[9.228, 5.328, 0.0], [-9.228, 5.328, 0.0], [0.0, 0.0, 46.267]], "sites_fractional": [["Si", 0.0017, 0.5038, 0.592], ["Si", 0.1698, 0.8388, 0.5905], ["Si", 0.998, 0.9984, 0.593], ["Si", 0.1691, 0.3431, 0.5935], ["Si", 0.3327, 0.6651, 0.591], ["Si", 0.3393, 0.176, 0.5932], ["Si", 0.5004, 0.4981, 0.5916], ["Si", 0.6668, 0.835, 0.5917], ["Si", 0.4989, 0.9999, 0.5929], ["Si", 0.6717, 0.3401, 0.593], ["Si", 0.841, 0.6714, 0.5928], ["Si", 0.8347, 0.168, 0.5922], ["C", 0.1689, 0.6694, 0.5783], ["C", 0.3376, 0.0073, 0.579], ["C", 0.1672, 0.1713, 0.5813], ["C", 0.3359, 0.5013, 0.578], ["C", 0.4996, 0.834, 0.579], ["C", 0.5044, 0.336, 0.578], ["C", 0.6695, 0.6679, 0.5803], ["C", 0.8333, 0.001, 0.5788], ["C", 0.6667, 0.1683, 0.5802], ["C", 0.8362, 0.5044, 0.5783], ["C", 0.0011, 0.8359, 0.5776], ["C", 0.0013, 0.3359, 0.5791], ["Si", 0.1666, 0.6668, 0.5377], ["Si", 0.3346, 0.0021, 0.5381], ["Si", 0.1666, 0.1676, 0.5389], ["Si", 0.3334, 0.4996, 0.5376], ["Si", 0.4997, 0.8335, 0.5379], ["Si", 0.5009, 0.3334, 0.5378], ["Si", 0.6675, 0.6665, 0.5383], ["Si", 0.8334, 1.0, 0.538], ["Si", 0.6661, 0.1669, 0.5385], ["Si", 0.8338, 0.501, 0.5378], ["Si", 0.9995, 0.8332, 0.5376], ["Si", 0.0004, 0.3336, 0.5381], ["C", 0.1667, 0.5, 0.5244], ["C", 0.3333, 0.8333, 0.5244], ["C", 0.1667, 1.0, 0.5244], ["C", 0.3333, 0.3333, 0.5244], ["C", 0.5, 0.6667, 0.5244], ["C", 0.5, 0.1667, 0.5244], ["C", 0.6667, 0.5, 0.5244], ["C", 0.8333, 0.8333, 0.5244], ["C", 0.6667, 1.0, 0.5244], ["C", 0.8333, 0.3333, 0.5244], ["C", 0.0, 0.6667, 0.5244], ["C", 0.0, 0.1667, 0.5244], ["Si", 0.1667, 0.5, 0.4835], ["Si", 0.3333, 0.8333, 0.4835], ["Si", 0.1667, 1.0, 0.4835], ["Si", 0.3333, 0.3333, 0.4835], ["Si", 0.5, 0.6667, 0.4835], ["Si", 0.5, 0.1667, 0.4835], ["Si", 0.6667, 0.5, 0.4835], ["Si", 0.8333, 0.8333, 0.4835], ["Si", 0.6667, 1.0, 0.4835], ["Si", 0.8333, 0.3333, 0.4835], ["Si", 0.0, 0.6667, 0.4835], ["Si", 0.0, 0.1667, 0.4835], ["C", 0.1667, 0.6667, 0.4698], ["C", 0.3333, 0.0, 0.4698], ["C", 0.1667, 0.1667, 0.4698], ["C", 0.3333, 0.5, 0.4698], ["C", 0.5, 0.8333, 0.4698], ["C", 0.5, 0.3333, 0.4698], ["C", 0.6667, 0.6667, 0.4698], ["C", 0.8333, 0.0, 0.4698], ["C", 0.6667, 0.1667, 0.4698], ["C", 0.8333, 0.5, 0.4698], ["C", 0.0, 0.8333, 0.4698], ["C", 0.0, 0.3333, 0.4698], ["Si", 0.1667, 0.6667, 0.429], ["Si", 0.3333, 0.0, 0.429], ["Si", 0.1667, 0.1667, 0.429], ["Si", 0.3333, 0.5, 0.429], ["Si", 0.5, 0.8333, 0.429], ["Si", 0.5, 0.3333, 0.429], ["Si", 0.6667, 0.6667, 0.429], ["Si", 0.8333, 0.0, 0.429], ["Si", 0.6667, 0.1667, 0.429], ["Si", 0.8333, 0.5, 0.429], ["Si", 0.0, 0.8333, 0.429], ["Si", 0.0, 0.3333, 0.429], ["C", 1.0, 0.5, 0.4156], ["C", 0.1667, 0.8333, 0.4156], ["C", 0.0, 0.0, 0.4156], ["C", 0.1667, 0.3333, 0.4156], ["C", 0.3333, 0.6667, 0.4156], ["C", 0.3333, 0.1667, 0.4156], ["C", 0.5, 0.5, 0.4156], ["C", 0.6667, 0.8333, 0.4156], ["C", 0.5, 1.0, 0.4156], ["C", 0.6667, 0.3333, 0.4156], ["C", 0.8333, 0.6667, 0.4156], ["C", 0.8333, 0.1667, 0.4156], ["Si", 1.0, 0.5, 0.3746], ["Si", 0.1667, 0.8333, 0.3746], ["Si", 0.0, 0.0, 0.3746], ["Si", 0.1667, 0.3333, 0.3746], ["Si", 0.3333, 0.6667, 0.3746], ["Si", 0.3333, 0.1667, 0.3746], ["Si", 0.5, 0.5, 0.3746], ["Si", 0.6667, 0.8333, 0.3746], ["Si", 0.5, 1.0, 0.3746], ["Si", 0.6667, 0.3333, 0.3746], ["Si", 0.8333, 0.6667, 0.3746], ["Si", 0.8333, 0.1667, 0.3746], ["C", 0.1667, 0.6667, 0.361], ["C", 0.3333, 0.0, 0.361], ["C", 0.1667, 0.1667, 0.361], ["C", 0.3333, 0.5, 0.361], ["C", 0.5, 0.8333, 0.361], ["C", 0.5, 0.3333, 0.361], ["C", 0.6667, 0.6667, 0.361], ["C", 0.8333, 0.0, 0.361], ["C", 0.6667, 0.1667, 0.361], ["C", 0.8333, 0.5, 0.361], ["C", 0.0, 0.8333, 0.361], ["C", 0.0, 0.3333, 0.361], ["H", 0.1667, 0.6667, 0.3379], ["H", 0.3333, 0.0, 0.3379], ["H", 0.1667, 0.1667, 0.3379], ["H", 0.3333, 0.5, 0.3379], ["H", 0.5, 0.8333, 0.3379], ["H", 0.5, 0.3333, 0.3379], ["H", 0.6667, 0.6667, 0.3379], ["H", 0.8333, 0.0, 0.3379], ["H", 0.6667, 0.1667, 0.3379], ["H", 0.8333, 0.5, 0.3379], ["H", 0.0, 0.8333, 0.3379], ["H", 0.0, 0.3333, 0.3379], ["Si", 0.9979, 0.4931, 0.9992], ["Si", 0.1618, 0.8297, 0.0011], ["Si", 0.9945, 0.9933, 0.9998], ["Si", 0.1676, 0.3284, 0.9989], ["Si", 0.331, 0.6657, 0.9992], ["Si", 0.3349, 0.1671, 0.0002], ["Si", 0.4992, 0.4971, 0.0003], ["Si", 0.6594, 0.8345, 0.9978], ["Si", 0.496, 0.9997, 0.003], ["Si", 0.6667, 0.3314, 0.0013], ["Si", 0.8309, 0.6622, 0.9994], ["Si", 0.835, 0.1621, 0.9993], ["C", 0.1628, 0.6627, 0.0126], ["C", 0.3284, 0.9983, 0.0144], ["C", 0.1645, 0.1615, 0.013], ["C", 0.3314, 0.498, 0.0125], ["C", 0.4961, 0.8317, 0.0144], ["C", 0.4991, 0.3311, 0.0145], ["C", 0.6657, 0.6676, 0.0118], ["C", 0.8298, 0.9947, 0.0132], ["C", 0.6677, 0.1643, 0.0134], ["C", 0.8345, 0.499, 0.0136], ["C", 0.9956, 0.8287, 0.0135], ["C", 0.001, 0.3303, 0.0131], ["Si", 0.1658, 0.6656, 0.054], ["Si", 0.332, 0.9999, 0.0549], ["Si", 0.1662, 0.1657, 0.0541], ["Si", 0.3325, 0.4995, 0.0539], ["Si", 0.4996, 0.8327, 0.0546], ["Si", 0.4995, 0.3327, 0.0547], ["Si", 0.6668, 0.6674, 0.0536], ["Si", 0.8322, 0.9986, 0.054], ["Si", 0.6675, 0.1662, 0.0544], ["Si", 0.834, 0.5003, 0.0543], ["Si", 0.9987, 0.8323, 0.0544], ["Si", 0.0004, 0.3328, 0.054], ["C", 0.1667, 0.5, 0.0679], ["C", 0.3333, 0.8333, 0.0679], ["C", 0.1667, 1.0, 0.0679], ["C", 0.3333, 0.3333, 0.0679], ["C", 0.5, 0.6667, 0.0679], ["C", 0.5, 0.1667, 0.0679], ["C", 0.6667, 0.5, 0.0679], ["C", 0.8333, 0.8333, 0.0679], ["C", 0.6667, 1.0, 0.0679], ["C", 0.8333, 0.3333, 0.0679], ["C", 0.0, 0.6667, 0.0679], ["C", 0.0, 0.1667, 0.0679], ["Si", 0.1667, 0.5, 0.1088], ["Si", 0.3333, 0.8333, 0.1088], ["Si", 0.1667, 1.0, 0.1088], ["Si", 0.3333, 0.3333, 0.1088], ["Si", 0.5, 0.6667, 0.1088], ["Si", 0.5, 0.1667, 0.1088], ["Si", 0.6667, 0.5, 0.1088], ["Si", 0.8333, 0.8333, 0.1088], ["Si", 0.6667, 1.0, 0.1088], ["Si", 0.8333, 0.3333, 0.1088], ["Si", 0.0, 0.6667, 0.1088], ["Si", 0.0, 0.1667, 0.1088], ["C", 0.1667, 0.6667, 0.1225], ["C", 0.3333, 0.0, 0.1225], ["C", 0.1667, 0.1667, 0.1225], ["C", 0.3333, 0.5, 0.1225], ["C", 0.5, 0.8333, 0.1225], ["C", 0.5, 0.3333, 0.1225], ["C", 0.6667, 0.6667, 0.1225], ["C", 0.8333, 0.0, 0.1225], ["C", 0.6667, 0.1667, 0.1225], ["C", 0.8333, 0.5, 0.1225], ["C", 0.0, 0.8333, 0.1225], ["C", 0.0, 0.3333, 0.1225], ["Si", 0.1667, 0.6667, 0.1633], ["Si", 0.3333, 0.0, 0.1633], ["Si", 0.1667, 0.1667, 0.1633], ["Si", 0.3333, 0.5, 0.1633], ["Si", 0.5, 0.8333, 0.1633], ["Si", 0.5, 0.3333, 0.1633], ["Si", 0.6667, 0.6667, 0.1633], ["Si", 0.8333, 0.0, 0.1633], ["Si", 0.6667, 0.1667, 0.1633], ["Si", 0.8333, 0.5, 0.1633], ["Si", 0.0, 0.8333, 0.1633], ["Si", 0.0, 0.3333, 0.1633], ["C", 1.0, 0.5, 0.1768], ["C", 0.1667, 0.8333, 0.1768], ["C", 0.0, 0.0, 0.1768], ["C", 0.1667, 0.3333, 0.1768], ["C", 0.3333, 0.6667, 0.1768], ["C", 0.3333, 0.1667, 0.1768], ["C", 0.5, 0.5, 0.1768], ["C", 0.6667, 0.8333, 0.1768], ["C", 0.5, 1.0, 0.1768], ["C", 0.6667, 0.3333, 0.1768], ["C", 0.8333, 0.6667, 0.1768], ["C", 0.8333, 0.1667, 0.1768], ["Si", 1.0, 0.5, 0.2177], ["Si", 0.1667, 0.8333, 0.2177], ["Si", 0.0, 0.0, 0.2177], ["Si", 0.1667, 0.3333, 0.2177], ["Si", 0.3333, 0.6667, 0.2177], ["Si", 0.3333, 0.1667, 0.2177], ["Si", 0.5, 0.5, 0.2177], ["Si", 0.6667, 0.8333, 0.2177], ["Si", 0.5, 1.0, 0.2177], ["Si", 0.6667, 0.3333, 0.2177], ["Si", 0.8333, 0.6667, 0.2177], ["Si", 0.8333, 0.1667, 0.2177], ["C", 0.1667, 0.6667, 0.2313], ["C", 0.3333, 0.0, 0.2313], ["C", 0.1667, 0.1667, 0.2313], ["C", 0.3333, 0.5, 0.2313], ["C", 0.5, 0.8333, 0.2313], ["C", 0.5, 0.3333, 0.2313], ["C", 0.6667, 0.6667, 0.2313], ["C", 0.8333, 0.0, 0.2313], ["C", 0.6667, 0.1667, 0.2313], ["C", 0.8333, 0.5, 0.2313], ["C", 0.0, 0.8333, 0.2313], ["C", 0.0, 0.3333, 0.2313], ["H", 0.1667, 0.6667, 0.2544], ["H", 0.3333, 0.0, 0.2544], ["H", 0.1667, 0.1667, 0.2544], ["H", 0.3333, 0.5, 0.2544], ["H", 0.5, 0.8333, 0.2544], ["H", 0.5, 0.3333, 0.2544], ["H", 0.6667, 0.6667, 0.2544], ["H", 0.8333, 0.0, 0.2544], ["H", 0.6667, 0.1667, 0.2544], ["H", 0.8333, 0.5, 0.2544], ["H", 0.0, 0.8333, 0.2544], ["H", 0.0, 0.3333, 0.2544], ["O", 0.9691, 0.4246, 0.7707], ["O", 0.5095, 0.3284, 0.7291], ["Al", 0.2114, 0.026, 0.708], ["O", 0.4518, 0.8351, 0.8344], ["Al", 0.4762, 0.8442, 0.9499], ["Al", 0.4412, 0.8216, 0.7581], ["B", 0.377, 0.9543, 0.8941], ["O", 0.8567, 0.1584, 0.9648], ["O", 0.7491, 0.7043, 0.7707], ["O", 0.4899, 0.9837, 0.6286], ["Al", 0.0357, 0.8546, 0.6441], ["B", 0.5144, 0.2202, 0.7149], ["O", 0.3157, 0.8585, 0.6657], ["Al", 0.0058, 0.1782, 0.9454], ["B", 0.4455, 0.8985, 0.6522], ["O", 0.6375, 0.0822, 0.8306], ["Al", 0.9955, 0.0052, 0.8283], ["B", 0.3358, 0.5348, 0.8964], ["O", 0.0587, 0.9084, 0.8454], ["Al", 0.0001, 0.8379, 0.9431], ["O", 0.856, 0.3497, 0.6736], ["B", 0.4371, 0.346, 0.642], ["B", 0.7195, 0.0183, 0.7661], ["O", 0.5883, 0.9955, 0.7584], ["B", 0.794, 0.0507, 0.8675], ["B", 0.5769, 0.9476, 0.843], ["O", 0.6466, 0.25, 0.7024], ["O", 0.7211, 0.6041, 0.8797], ["O", 0.0571, 0.122, 0.914], ["Al", 0.3955, 0.3567, 0.9397], ["Al", 0.9689, 0.0005, 0.6944], ["O", 0.9865, 0.9811, 0.9637], ["O", 0.8193, 0.1272, 0.7825], ["O", 0.0989, 0.9733, 0.6766], ["O", 0.4542, 0.3549, 0.6711], ["O", 0.9242, 0.7535, 0.9095], ["O", 0.1191, 0.8465, 0.7249], ["B", 0.6446, 0.5149, 0.8564], ["Al", 0.4838, 0.2698, 0.8918], ["O", 0.8576, 0.4621, 0.9224], ["O", 0.9953, 0.5049, 0.6271], ["O", 0.1414, 0.6491, 0.8363], ["Al", 0.673, 0.544, 0.7936], ["O", 0.6889, 0.367, 0.628], ["Al", 0.119, 0.7942, 0.8562], ["O", 0.4983, 0.7293, 0.7828], ["O", 0.3129, 0.5882, 0.8741], ["O", 0.6806, 0.7562, 0.6728], ["O", 0.9624, 0.5565, 0.73], ["O", 0.6182, 0.6142, 0.716], ["O", 0.7689, 0.4588, 0.7843], ["O", 0.6335, 0.8473, 0.963], ["O", 0.5337, 0.8585, 0.6668], ["O", 0.6614, 0.8312, 0.6269], ["O", 0.6764, 0.5766, 0.8295], ["B", 0.9453, 0.4283, 0.937], ["B", 0.8699, 0.4244, 0.7897], ["Al", 0.3148, 0.662, 0.8398], ["O", 0.5638, 0.3893, 0.9211], ["B", 0.7567, 0.367, 0.6895], ["O", 0.1113, 0.117, 0.7205], ["B", 0.7158, 0.7208, 0.6975], ["O", 0.1022, 0.434, 0.729], ["Al", 0.8732, 0.2056, 0.6615], ["O", 0.1691, 0.852, 0.6247], ["O", 0.5017, 0.4845, 0.9657], ["O", 0.1748, 0.984, 0.9227], ["O", 0.3471, 0.1669, 0.9636], ["O", 0.3626, 0.2117, 0.6285], ["O", 0.1794, 0.3831, 0.6294], ["Al", 0.8488, 0.5027, 0.6445], ["O", 0.9842, 0.3317, 0.9223], ["O", 0.7861, 0.512, 0.685], ["B", 0.8628, 0.6644, 0.8871], ["O", 0.3611, 0.4872, 0.9187], ["O", 0.6592, 0.9322, 0.8653], ["O", 0.2416, 0.5375, 0.6718], ["O", 0.1475, 0.1791, 0.818], ["O", 0.3883, 0.8977, 0.9212], ["Al", 0.1614, 0.297, 0.7323], ["O", 0.4381, 0.6955, 0.7316], ["B", 0.246, 0.5203, 0.6427], ["O", 0.751, 0.9068, 0.7564], ["B", 0.2063, 0.7899, 0.7321], ["O", 0.8879, 0.0876, 0.8425], ["O", 0.3101, 0.2282, 0.9077], ["O", 0.4966, 0.5156, 0.7798], ["B", 0.1717, 0.2416, 0.7941], ["O", 0.3386, 0.5444, 0.8157], ["O", 0.0027, 0.4808, 0.9635], ["Al", 0.9436, 0.6701, 0.7055], ["O", 0.3374, 0.685, 0.9643], ["O", 0.8628, 0.795, 0.7053], ["O", 0.8885, 0.0972, 0.6861], ["O", 0.0592, 0.7128, 0.6741], ["O", 0.1884, 0.2959, 0.7695], ["O", 0.4638, 0.0988, 0.8901], ["B", 0.4371, 0.591, 0.795], ["O", 0.8344, 0.1378, 0.891], ["Al", 0.479, 0.4305, 0.7044], ["B", 0.6228, 0.8167, 0.6544], ["B", 0.0063, 0.4722, 0.7428], ["O", 0.6772, 0.34, 0.967], ["O", 0.2703, 0.8021, 0.7573], ["O", 0.2305, 0.7183, 0.7082], ["B", 0.2023, 0.7566, 0.6797], ["O", 0.9842, 0.9714, 0.6277], ["O", 0.3928, 0.088, 0.7113], ["O", 0.4869, 0.4755, 0.6271], ["O", 0.8825, 0.3746, 0.8182], ["Al", 0.3187, 0.9933, 0.9474], ["O", 0.9126, 0.9262, 0.7957], ["O", 0.4704, 0.9921, 0.9675], ["B", 0.9327, 0.284, 0.8942], ["O", 0.2747, 0.8628, 0.8756], ["O", 0.9753, 0.3725, 0.8714], ["O", 0.1716, 0.3054, 0.9633], ["Al", 0.5775, 0.6729, 0.7514], ["O", 0.324, 0.6463, 0.6266], ["O", 0.5438, 0.3744, 0.8607], ["O", 0.3195, 0.4249, 0.7153], ["O", 0.9505, 0.6325, 0.868], ["O", 0.8418, 0.6615, 0.9626], ["O", 0.8698, 0.6757, 0.6298], ["Al", 0.7235, 0.4778, 0.9425], ["B", 0.8162, 0.8527, 0.7758], ["Al", 0.8106, 0.1752, 0.8179], ["O", 0.157, 0.8454, 0.965], ["Al", 0.2822, 0.5722, 0.7086], ["O", 0.8362, 0.162, 0.6271], ["B", 0.1755, 0.108, 0.9138], ["Al", 0.9773, 0.4998, 0.8492]]}, "definitions": "The barrier for holes is the channel's valence edge less the insulator's, and that for electrons is the insulator's conduction edge less the channel's. By our own rule, the glass's valence edge passes over one filled level for every 20 anions, which in oxides usually puts it 0.2 to 0.7 eV under the highest, and with nitrogen can put it further. Its conduction edge passes over up to as many empty levels that are spread over fewer than ten atoms.", "run_times": ["r²SCAN and HSE06 on the channel's crystal (8 atoms): 8 s on 16 vCPUs (Intel Xeon).", "melt, quench and vibrations of the glass with PET-MAD, 6 runs (130 atoms): 977 to 2,703 s each on 4 vCPUs (AMD EPYC, Intel Xeon).", "r²SCAN relaxation of the glass in the DFT code, 6 runs (130 atoms): 220 to 573 s each on 16 vCPUs (AMD EPYC, Intel Xeon).", "levels of the glass in the DFT code, once with HSE06 and twice with dielectric-dependent PBE0, 6 runs (130 atoms): 246 to 554 s each on 16 vCPUs (AMD EPYC, Intel Xeon).", "melt and quench of the insulator on the channel with PET-MAD, 10 runs (300 atoms): 1,374 to 2,639 s each on 16 vCPUs (AMD EPYC, Intel Xeon).", "r²SCAN relaxation of the stack in the DFT code, 10 runs (396 atoms): 157 to 481 s each on 16 vCPUs (AMD EPYC, Intel Xeon)."]}